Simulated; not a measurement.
{"formula": "Li2Tl3NpS6", "space_group": "C2/m", "property": "magnetic ground state among collinear orders", "method": {"name": "r²SCAN", "program": "dft", "known_error": "On compounds of Ce, Yb and the actinides in our tests, it told rightly whether a magnet has a net moment or is an antiferromagnet in 29 of 41, and gave moments to 30 of 43 that have no magnetic order."}, "notes": ["The moments are spins alone, and a site's is that within a sphere whose radius is about 0.4 of its atom's shortest bond.", "The ground state leaves out spin–orbit coupling, which may narrow or close its gap."], "caution": "Some of these results are doubtful; see the notes after them.", "structure": {"cell": {"a": 6.693, "b": 11.623, "c": 7.542, "beta": 106.34}, "sites": [["Li", "4g", 0, 0.1668, 0], ["Tl", "2c", 0, 0, 0.5], ["Tl", "4h", 0, 0.3294, 0.5], ["Np", "2b", 0, 0.5, 0], ["S", "4i", 0.2635, 0, 0.2084], ["S", "8j", 0.2202, 0.347, 0.1915]], "relaxed_in": "r²SCAN", "starting_structure": "a calculated one from the Alexandria database"}, "values": {"magnetic_order": "ferrimagnetic", "kind_of_order_is_decided_in_this_method": false, "net_moment_μB_per_formula_unit": 0.0, "site_moments_μB": {"Np": 0.12}, "list_of_orders": [{"order": "weak moments", "energy_meV_per_magnetic_atom": 0}, {"order": "no moments", "energy_meV_per_magnetic_atom": 0.4}]}, "ground_state": {"method": "r²SCAN", "program": "dft", "energy_above_hull_meV_per_atom": 155}, "notes_on_the_results": {"notes": ["By their coarse meshes of k-points, the list's energies can be several meV off.", "The magnetic order is undecided, since the lowest states are too close to rank with confidence. The values are for one of them. The sites' moments are cancelled by an opposed spin that is spread over the other atoms and between them.", "This is the lowest state found from two collinear starts. The list's distances and energies, per Np, are from rougher runs with fewer k-points, on the structure relaxed from parallel spins. With the two compared states relaxed and with the full k-points, the best other state whose large spins aren't parallel, which has no moments, lies 0.5 meV per Np higher. The gap depends on the order: in r²SCAN and on the same k-points, another state, with no moments, has a gap that is 0.06 eV wider.", "Its bands and formation energy have no values with spin–orbit coupling, since the further runs for that didn't find the crystal's gap again, even without the coupling.", "Where a spin is spread over several atoms, as here, the gap in r²SCAN was typically about half of HSE06's in our tests."]}}